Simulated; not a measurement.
{"formula": "BiMnO4", "space_group": "I4_1/a", "property": "Bader charges", "method": {"name": "r²SCAN+U (U = 1.7 eV on Mn), with Bader's analysis of the density", "program": "our DFT code", "known_error": "In our tests on over 100 crystals, our DFT code's and VASP's mean charges of an element differed by 0.01 e in the median, and by about 0.3 e at most, in perchlorates, where our DFT code's match a calculation with all the electrons."}, "notes": ["A Bader charge is not an oxidation state: in a salt it's usually smaller, and in an alloy it also counts how the atoms share the space.", "Our own script averages the atoms' charges, and gives any maximum of the density on a bond between two like atoms of a non-metal or metalloid to those atoms.", "The values leave out spin–orbit coupling.", "The remaining notes are on the crystal's structure and ground state.", "In our tests on oxides, the gap in r²SCAN with a U missed measured ones by 0.5 eV on average, and was about as often too wide as too narrow.", "r²SCAN+U can choose the wrong magnetic order, or give one to a crystal that really has none."], "caution": "The crystal's structure or ground state is in some doubt; see the notes after the results.", "structure": {"origin_choice": 2, "cell": {"a": 5.066, "c": 11.721}, "sites": [["Bi", "4a", 0, 0.25, 0.125], ["Mn", "4b", 0, 0.25, 0.625], ["O", "16f", 0.1369, 0.001, 0.2986]], "relaxed_in": "r²SCAN+U (U = 1.7 eV on Mn)", "starting_structure": "a calculated one from the Open Quantum Materials Database"}, "values": {"mean_charges_e": {"Bi": 2.13, "Mn": 2.01, "O": -1.03}, "mean_basin_volumes_Å3": {"Bi": 16.1, "Mn": 7.3, "O": 12.9}}, "ground_state": {"method": "r²SCAN+U", "program": "our DFT code", "energy_above_hull_meV_per_atom": 188, "magnetic_order": "antiferromagnetic"}, "notes_on_the_results": {"notes": ["The remaining notes are on the crystal's structure and ground state.", "Another structure of this formula, one built by analogy with a form of BiVO₄, in space group I4_1/amd, lies 14 meV per atom below the crystal."]}, "run_times": {"this_property": ["Our DFT code, r²SCAN+U single point with Bader charges (24 atoms, 128 k-points, spin-polarised): 72 s on 16 vCPUs (Intel Xeon)."]}}